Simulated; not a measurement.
{"formula": "ZnInGaSe2S2", "space_group": "P1", "property": "band gap", "method": {"name": "HSE06, without phonons or spin–orbit coupling, but for the values that name the coupling", "program": "dft", "known_error": "In our tests on 150 semiconductors to which it gave 1 to 4 eV, HSE06 missed the measured gap by 0.3 eV on average, and was up to about 1 eV too narrow in ionic ones."}, "notes": ["In our tests on 16 gaps under 4 eV, HSE06 with the coupling was 0.2 eV narrower than measured on average, and it can be 1 eV narrower in an ionic crystal."], "values": {"band_gap_eV": 2.54, "gap_type": "direct", "valence_top_at": "Γ", "conduction_bottom_at": "Γ", "least_direct_gap_eV": 2.54, "band_gap_with_spin_orbit_eV": 2.48}, "structure": {"cell": {"a": 5.621, "b": 5.655, "c": 6.658, "alpha": 114.23, "beta": 114.99, "gamma": 89.98}, "sites": [["Zn", "1a", 0, 0, 0], ["In", "1a", 0.5017, 0.485, 0.0029], ["Ga", "1a", 0.7406, 0.2396, 0.5015], ["Se", "1a", 0.105, 0.6188, 0.7211], ["Se", "1a", 0.9079, 0.8836, 0.2812], ["S", "1a", 0.3746, 0.3548, 0.2643], ["S", "1a", 0.6311, 0.1052, 0.7382]], "relaxed_in": "r²SCAN", "starting_structure": "a calculated one from the Open Quantum Materials Database"}, "ground_state": {"method": "r²SCAN", "program": "dft", "energy_above_hull_meV_per_atom": 18, "band_gap_eV": 2.03, "magnetic_order": "none"}, "notes_on_the_results": {"notes": ["The gap with spin–orbit coupling is HSE06's, less the 0.06 eV that the coupling takes from the gap in r²SCAN on this structure."]}, "run_times": {"this_property": ["HSE06 single point (7 atoms, 4×4×4 k-mesh): 30 s on 16 vCPUs (AMD EPYC).", "r²SCAN+SOC single point with band energies (7 atoms, 4×4×4 k-mesh, with a search for the band edges): 1.9 min on 16 vCPUs (AMD EPYC).", "Together these used 39 vCPU-minutes.", "Of these, the runs added for a study of the band edges with spin–orbit coupling used 31 vCPU-minutes."]}}